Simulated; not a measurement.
{"formula": "LiFe3O4", "space_group": "P-1", "property": "magnetic ground state among collinear orders", "method": {"name": "r²SCAN+U (U = 2.5 eV on Fe)", "program": "dft", "known_error": "On oxides and halides with a U in our tests, it told rightly whether a magnet has a net moment or is an antiferromagnet in 158 of 184, missed measured ordered moments by 0.3 μB on average, and gave an order to 10 of 11 that really have none. Its competing phases and elements may have used any of our builds. Put on one zero, their energies agreed within 0.13 meV per atom in nine of ten, but about one magnetic run in fifty ended in another state."}, "notes": ["The moments are spins alone, and a site's is that within a sphere whose radius is about 0.4 of its atom's shortest bond.", "A label such as Fe1 counts that element's sites, in the structure's order.", "In our tests on oxides, the gap in r²SCAN with a U missed measured ones by 0.5 eV on average, and was about as often too wide as too narrow.", "With a U, an order of the d orbitals can distort a crystal far more than it really does."], "caution": "Some of these results are doubtful; see the notes after them.", "structure": {"cell": {"a": 3.033, "b": 5.122, "c": 5.125, "alpha": 107.19, "beta": 90.17, "gamma": 90.27}, "sites": [["Li", "1a", 0, 0, 0], ["Fe", "1e", 0.5, 0.5, 0], ["Fe", "1f", 0.5, 0, 0.5], ["Fe", "1g", 0, 0.5, 0.5], ["O", "2i", 0.0001, 0.262, 0.7768], ["O", "2i", 0.48, 0.7437, 0.7419]], "relaxed_in": "r²SCAN+U (U = 2.5 eV on Fe)", "starting_structure": "a calculated one from the Materials Project"}, "values": {"magnetic_order": "antiferromagnetic", "kind_of_order_is_decided_in_this_method": true, "net_moment_μB_per_formula_unit": 0.0, "site_moments_μB": {"Fe1": [3.94, -3.94], "Fe2": [3.41, -3.41], "Fe3": [3.47, -3.47], "O1": [0.04, -0.04]}, "list_of_orders": [{"order": "the ground state's order (spins opposed in half of the Fe2–Fe3 pairs at 2.98 Å, half of the Fe1–Fe3 pairs at 2.99 Å, none of the Fe1–Fe2 pairs at 3.06 Å, all at 4.14 Å and all at 4.30 Å)", "energy_meV_per_magnetic_atom": -59}, {"order": "spins opposed in all of the Fe2–Fe3 pairs at 2.98 Å, none of the Fe1–Fe3 pairs at 2.99 Å, all of the Fe1–Fe2 pairs at 3.06 Å, all at 4.14 Å and all at 4.30 Å", "energy_meV_per_magnetic_atom": -57}, {"order": "spins opposed in half of the Fe2–Fe3 pairs at 2.98 Å, none of the Fe1–Fe3 pairs at 2.99 Å, half of the Fe1–Fe2 pairs at 3.06 Å, half at 4.14 Å and half at 4.30 Å", "energy_meV_per_magnetic_atom": -32}, {"order": "parallel spins", "energy_meV_per_magnetic_atom": 0}]}, "ground_state": {"method": "r²SCAN+U", "program": "dft", "energy_above_hull_meV_per_atom": 27}, "notes_on_the_results": {"notes": ["By their coarse meshes of k-points, the list's energies can be several meV off.", "The crystal's relaxation began in space group P2/m with 8 atoms in the primitive cell, and didn't keep that symmetry.", "The lowest calculated mixture of competing phases rests on the fitted energy of Fe, with which that metal's compounds are usually off by 0.1 eV for each of its atoms, and seldom by over 0.3. Alloys and other metal-rich compounds of Fe are left out in r²SCAN+U, and one of them might lower the mixture.", "Spins are opposed in half of the Fe2–Fe3 pairs at 2.98 Å and in half of the Fe1–Fe3 pairs at 2.98 Å. The spins form alternating (1 −1 1) layers, 2.4 Å apart. The pairs that O bridges at over 140° are Fe–O–Fe at 4.12 to 4.31 Å (174 to 176°), all opposed.", "This is the lowest state found from 17 collinear starts. The list's distances and energies, per Fe, are from rougher runs with fewer k-points, on the structure to which parallel spins first relaxed. With the two compared states relaxed and with the full k-points, this state lies 59 meV per Fe below parallel spins. In rougher runs, whose k-points may differ, another magnetic order lies only 1.5 meV per Fe above the one that is given, and has a gap in r²SCAN+U that is about 0.4 eV narrower. The list leaves out further states, from −29 up.", "Parallel spins gain 7.9 meV per Fe by a distortion that changes the crystal's symmetry, to which an opposed order led, and the comparison allows for that.", "The electrons with a U may settle in several states, and this is the lowest that a search found in this cell. The orbitals with a U have less symmetry than the starting structure, and the atoms were free to follow."]}}